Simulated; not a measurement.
{"formula": "PdAuAl4", "space_group": "P4/mmm", "property": "optical response and colour of a metal", "method": {"name": "r²SCAN", "program": "dft", "known_error": "In our tests on 21 metals, its reflectance near 633 nm missed the measured one by 4 percentage points in the median, but by 19 to 28 in copper, TiN and AuAl₂, and in an earlier test by 38 in VN."}, "notes": ["The spectrum is that of independent particles, without local fields or spin–orbit coupling. The free electrons' damping isn't calculated, but taken as 0.1 eV. The transitions between bands are smeared by 0.1 eV, and their lifetimes, which would smooth peaks and dips, are left out.", "A reflectance is a flat surface's at normal incidence, and the colour is that of its mirror reflection in daylight. They and ε are means over polarisations. The film is free-standing and has that mean ε, and the sunlight is AM1.5G. The sphere is far smaller than the wavelength, and a value for a range is a mean over photon energy. The dip is the lowest clear local minimum from 390 to 750 nm, and its place is only rough.", "The lowest plasmon is taken as the first energy at which ε₁ rises through zero with an ε₂ under 2, or under 5 if that zero is sharp. The strongest peak of energy loss can lie far higher."], "values": {"unscreened_plasma_energy_of_free_electrons_eV": 7.96, "least_unscreened_plasma_energy_over_polarisations_eV": 7.88, "polarisation_of_plasmon_and_onset": "none, as they are those of the mean ε", "lowest_plasmon_eV": 2.57, "interband_onset_eV": null, "width_of_clear_window_above_plasmon_eV": 0.0, "reflectance_percent": {"450 nm": 18, "550 nm": 79, "633 nm": 89, "650 nm": 90}, "permittivity_at_633_nm": {"ε1": -12, "ε2": 2.6}, "dip_in_reflectance": {"wavelength_nm": 460, "reflectance_percent": 16}, "interband_ε2": {"0.5 eV": 59, "0.75 eV": 20, "1 eV": 9.4, "1.25 eV": 5.6, "1.5 eV": 3.4, "2 eV": 1.7, "3 eV": 8.2, "5 eV": 5.5}, "plasmonic_quality_−ε1/ε2_at_633_nm": 4.6, "colour_CIELAB": {"L*": 89, "a*": -2, "b*": 60, "C*": 60}, "sunlight_absorbed_by_an_opaque_piece_percent": 21, "daylight_through_a_10_nm_film_percent": 69, "width_of_hyperbolic_range_eV": 0.0, "absorption_of_a_small_sphere_in_water_um2_per_um3": {"400 to 700 nm": 32, "700 to 1350 nm": 1.2}, "mean_interband_ε2_from_800_to_2500_nm": 15}, "structure": {"cell": {"a": 4.211, "c": 5.973}, "sites": [["Pd", "1a", 0, 0, 0], ["Au", "1d", 0.5, 0.5, 0.5], ["Al", "4i", 0, 0.5, 0.2411]], "relaxed_in": "r²SCAN", "starting_structure": "a calculated one from the Alexandria database"}, "ground_state": {"method": "r²SCAN", "program": "dft", "energy_above_hull_meV_per_atom": 12, "magnetic_order": "none"}, "notes_on_the_results": {"notes": ["The free electrons' plasma energy is 7.96 eV (8.0 across c and 7.9 along c). With the transitions between bands, the lowest plasmon lies at 2.57 eV, where the mean ε₁ rises through zero and ε₂, with the free electrons' part, is 2.5. With such a loss a zero counts only if its width is under a fifth of its energy, and this one's width is 0.30 eV. By axis, the lowest plasmons are: 2.57 eV across c and 2.56 eV along c.", "Up to 8 eV, the mean ε₂ of the transitions between bands has a local peak of 15 at 3.6 eV. It is already over 1 at 0.3 eV, the lowest energy that is looked at, so no onset is given. It is over 1 at the plasmon, so no clear window, in which it would stay under 1, opens there.", "Between 0.5 and 5 eV, a small sphere of it in water absorbs with its most prominent peak at 2.36 eV, where its cross-section for each volume is 128 μm² per μm³ and ε is −3.5 + 1.9i. The sphere's plasmon needs ε₁ near −3.5 and a small ε₂."]}, "run_times": {"this_property": ["r²SCAN single point with independent-particle optics (6 atoms, 500 k-points, 63 bands, k·p interpolation between the k-points): 39 s on 4 vCPUs (AMD EPYC)."]}}